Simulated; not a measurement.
{"kind": "the pinning of a ferroelectric domain wall by a point defect", "material": "HfO₂", "phase": "the polar orthorhombic phase (Pca2₁), with its long axis a, its polar and spacer layers of oxygen stacked along b, and its polar axis c. Its non-polar parent is taken as the cubic fluorite", "condition": "on its own relaxed lattice", "wall": "head-to-tail 90° wall on (011), a twin that exchanges b and c, by the operation (a,c,b)", "domains": "B is A under the operation (a,c,b) about a cation's site of the cubic fluorite. The tetragonal pattern is the oxygen columns' alternating shift along a.", "route": "As the wall moves, each oxygen stays within its own tetrahedron of cations.", "defect": "La in place of Hf paired with a vacancy of O, with a charge of +1", "site": "at (0, 0, 0) and (0.25, −0.25, −0.25) of the non-polar parent's cell. The oxygen's site has 3 cation neighbours in A and 3 in B", "method": "Plane-wave PAW DFT at 0 K, with no applied field and no zero-point energy, in our DFT code, whose builds are named with the runs below. The main method is r²SCAN+rVV10, on whose forces the structures were relaxed. The periodic cell has 264 sites and two walls, and is 39 Å long. Its vectors are held at the clean cell's, midway through a step. The defect repeats every 8.8 Å along the wall, one to 74 Å², and every energy is for that area. A uniform background balances its charge, with no correction. Its images make a charged sheet, whose field can attract a wall that is more polarisable than a domain. One wall was put at 4 places, 3.6 Å apart. At each, the defect began on its own site, wherever the switching had carried that, and its diffusion wasn't searched. Deep in a domain the defect lies 12.2 Å or more from either wall. Each time DFT relaxed it, the learned potential PET-MAD then relaxed 11 shaken copies, and DFT tried the lowest other forms that it found, and those from the wall's other places, if any. PET-MAD also relaxed up to 24 starts each time with one nearby oxygen moved by about 1 Å. DFT tried up to three low forms from those, and any like forms from the other places, short of a hop, which lowered none of the structures. Switching carries one part of the defect along, and a wall that leaves it behind wasn't calculated. A wall's stated distance leaves out any slide or lean of under a fifth of a step. At its lowest place, the host's moves and any empty site count from a clean cell whose wall lies only about there, which can shift them by 0.1 Å or more. A climbing elastic band joins each place to the next. It began on the clean wall's path, and on another too where PET-MAD found a lower one from other orders of the moving rows. The values in r²SCAN, PBEsol, LDA and HSE06 are single points on the main method's structures, stretched to each one's own lattice, which tend to agree better than separate relaxations would. Our DFT code's energies are on a shifted 2×2×1 k-mesh, at a cutoff of 540 eV (510 in HSE06). Its search for lower electronic states was on for each of those points, which were closed shells, without spin.", "numerical_checks": "For 55 cases in AlN, GaN and ZnO, a cell of 1.5 or 2 times the area, with longer columns, changed 54 bindings by 0.012 eV on average (7% of their mean size, and 0.15 eV at most, though some under 0.04 eV rose by half or more), and one by 0.22 eV, or 46% (GaN's N vacancy with a charge of +3, which took another form in the wider cell). But the barrier through the defect, less the clean wall's, fell in 46 of the 47 that have one, on average by about 100% of its mean size, and in nine enough to change its sign. For three defects in PbTiO₃, at 2.25 times the area, those two changes were 27% and 87%. For six at HfO₂'s Pbca wall, at twice the area, they were 7% and 104%, and for a charged vacancy the second changed sign. At another of HfO₂'s (010) walls three bindings fell by 8 to 38%, most for a charged vacancy that had held the wall partway through a step. So barriers, and such bindings, hold only for the cell that is named. Other walls of fluorites, and the niobates, hadn't been compared so. In 16 cases VASP's bindings on the same structures differed by 4% on average. Three times as many shaken copies changed none of 15 defects in AlN, HfO₂ and PbTiO₃ by over 1 meV, but shakes can miss a lower form altogether. Only fluorites can have had such starts, and the method says if they did. ", "series": ["The head-to-tail 90° wall on (011), a twin that exchanges b and c, by the operation (a,c,b), moving so that each oxygen stays within its own tetrahedron of cations, in HfO₂, on its own relaxed lattice, with a defect at (0, 0, 0) and (0.25, −0.25, −0.25) of the non-polar parent's cell, in a supercell of 264 sites, changing the defect", "The head-to-tail 90° wall on (011), a twin that exchanges b and c, by the operation (a,c,b), moving so that each oxygen stays within its own tetrahedron of cations, with La in place of a cation paired with a vacancy of O, with a charge of +1, at (0, 0, 0) and (0.25, −0.25, −0.25) of the non-polar parent's cell, in a supercell of 264 sites, changing the crystal"], "lab_check": "No measured wall energy, barrier or binding energy was found for HfO₂ or ZrO₂, so these values are unchecked. Of the first twelve 180° walls calculated in Hf₀.₅Zr₀.₅O₂, the main method's lowest is the one that is locally Pbca, which is the one that has been imaged (PMC8814215). That is a weak test, since earlier calculations agree. A preprint's line scans find more La at two of HfO₂'s walls than in the domains (arXiv:2603.15041), and our mark, set beforehand, was that La paired with a vacancy binds by over 0.05 eV at more than half of the walls. It does so at four of the six that were calculated, one of them by only 0.07 eV, and the other two give no binding, since the vacancy hops. That too is weak, as it tests only a sign, and our rule for telling a hop was settled after those runs.", "doubts": ["Some of these results are doubtful; see the notes after them."], "frame": "The wall lies in the xy plane, with the domain A above it and B below, and a step moves it upwards, so that B grows. From the non-polar parent, A's cations are shifted against its anions towards +x, and B's towards −x, and at a 90° wall both towards +z as well. A row is a line of atoms along x.", "meanings": "The binding energy is how far the lowest of the wall's places lies below the defect deep in the domain that it prefers. It's about zero or negative for a defect that repels the wall. It's counted from the named site, and another may be far lower even in a domain. The highest climb is the largest rise from any place to a later one as the wall passes, where steps beyond those calculated are taken to have the clean barrier.", "binding_energy_eV": {"r²SCAN+rVV10": 0.683, "r²SCAN": 0.639, "PBEsol": 0.638, "LDA": 0.696, "HSE06": 0.635}, "energy_deep_in_B_less_that_deep_in_A_eV": {"r²SCAN+rVV10": 0.0, "r²SCAN": -0.001, "PBEsol": 0.0, "LDA": 0.002, "HSE06": -0.001}, "clean_wall's_barrier_eV": {"r²SCAN+rVV10": 0.069, "r²SCAN": 0.064, "PBEsol": 0.079, "LDA": 0.088, "HSE06": 0.06}, "highest_climb_to_pass_the_defect_upwards_and_downwards_eV": {"r²SCAN+rVV10": [0.753, 0.752], "r²SCAN": [0.702, 0.704], "PBEsol": [0.716, 0.716], "LDA": [0.786, 0.784], "HSE06": [0.695, 0.696]}, "agreement": "The methods agree on the sign of the defect's binding energy to the wall, and span 9% of the largest value. The methods agree on the sign of the highest climb to pass the defect, in the harder direction, less the clean wall's barrier, and span 9% of the largest value.", "as_the_wall_passes": {"states": ["defect deep in A", "wall 1.4 Å below the pair's middle", "defect deep in B"], "energies_eV": {"r²SCAN+rVV10": [0.0, -0.683, 0.0], "r²SCAN": [0.0, -0.64, -0.001], "PBEsol": [0.0, -0.638, 0.0], "LDA": [0.0, -0.696, 0.002], "HSE06": [0.0, -0.636, -0.001]}}, "in_r²SCAN+rVV10": {"clean_wall_energy_mJ_per_m2": 348, "single_domain": {"lattice_Å": {"a": 5.231, "b": 5.018, "c": 5.043}, "change_of_polarisation_as_the_wall_passes_by_Berry_phases_µC_per_cm2": 76.6}, "deep_in_A": {"La in place of Hf": {"distances_to_the_nearest_counter_ions_Å": [2.19, 2.29, 2.34, 2.36, 2.4, 2.4, 2.85, 3.35], "Bader_charge": 2.11}, "a vacancy of O": {"distances_of_the_nearest_counter_ions_from_the_empty_site_Å": [2.18, 2.31, 2.32, 3.3]}, "from_the_first_part_to_the_second_Å": [-0.68, 0.64, -1.97], "furthest_move_of_a_host_atom": "O, by 0.37 Å"}, "deep_in_B": {"La in place of Hf": {"distances_to_the_nearest_counter_ions_Å": [2.19, 2.29, 2.34, 2.36, 2.4, 2.4, 2.86, 3.35], "Bader_charge": 2.11}, "a vacancy of O": {"distances_of_the_nearest_counter_ions_from_the_empty_site_Å": [2.18, 2.31, 2.32, 3.3]}, "from_the_first_part_to_the_second_Å": [0.68, 0.64, -1.98], "furthest_move_of_a_host_atom": "O, by 0.37 Å"}, "at_the_lowest_of_the_wall's_places": {"La in place of Hf": {"distances_to_the_nearest_counter_ions_Å": [2.19, 2.28, 2.36, 2.38, 2.38, 2.41, 2.8, 3.51], "Bader_charge": 2.12}, "a vacancy of O": {"distances_of_the_nearest_counter_ions_from_the_empty_site_Å": [2.05, 2.35, 2.57, 2.83]}, "from_the_first_part_to_the_second_Å": [-0.16, 0.76, -1.9], "furthest_move_of_a_host_atom": "O, by 0.41 Å"}}, "from_the_last_filled_level_to_the_first_empty_one_on_the_k-mesh_deep_in_A_deep_in_B_and_at_the_lowest_place_eV": {"about": "The charged sheet bends the bands across this cell, which can narrow these by 1 eV or more, and in a squat cell its images can widen them. So they're neither the crystal's gap nor a lone defect's level.", "r²SCAN+rVV10": [3.4, 3.42, 3.87], "HSE06": [4.44, 4.46, 4.93], "with_the_walls_and_no_defect": {"r²SCAN+rVV10": 4.98, "HSE06": 6.11}}, "structure_in_r²SCAN+rVV10": {"about": "The atoms within 3.9 Å of the first-named part of the defect at the lowest of the wall's places, in Å from it.", "atoms": ["La 0.000 0.000 0.000", "O 1.861 -0.941 -0.667", "O -1.816 -1.367 -0.168", "O 1.434 1.860 -0.172", "O -0.130 1.229 2.029", "O 0.148 -1.588 1.763", "O -1.921 1.448 -0.064", "O -0.139 -1.665 -2.246", "Hf 1.747 2.382 1.890", "O 3.014 0.643 1.675", "Hf -1.726 -2.541 1.760", "Hf 0.116 -0.253 3.532", "Hf -3.537 -0.225 -0.042", "O -1.862 -0.770 2.934", "Hf 3.613 -0.216 -0.018", "Hf -1.691 2.696 1.735", "O 1.290 -3.413 -0.042", "Hf 1.716 -2.659 -1.844", "Hf -1.982 2.565 -1.802", "Hf 1.867 2.739 -1.877", "Hf -1.829 -2.867 -1.728", "Hf 1.798 -2.859 1.922"]}, "notes_on_the_results": {"doubts": ["The potential steps by 0.10 V at the wall, and the periodic cell distorts that, which can move this charged defect's energies by about 0.05 eV.", "At 3 of its places the flat wall was no minimum, and all or part of it moved with no barrier.", "The wall rested on only one side of the defect, so no band passes it, and the highest climb is only an estimate from the clean barrier."]}, "run_times": ["r²SCAN+rVV10 relaxation of the unit cell in our DFT code, with starts or steps proposed by the learned potential PET-MAD, and its Berry phases (12 atoms): 73 s on 8 vCPUs (AMD EPYC).", "r²SCAN+rVV10 relaxations and elastic bands of a clean wall in our DFT code, with starts or steps proposed by the learned potential PET-MAD (132 atoms): 3,622 s on 8 vCPUs (AMD EPYC).", "r²SCAN+rVV10 single points in our DFT code, with a search for lower electronic states (132 atoms): 1,053 s on 8 vCPUs (AMD EPYC).", "r²SCAN+rVV10 relaxations and elastic bands of the clean wall in the defect's cell, in our DFT code, with starts or steps proposed by the learned potential PET-MAD (264 atoms): 4,125 s on 32 vCPUs (AMD EPYC).", "r²SCAN+rVV10 relaxations of the defect with the wall at one place, in our DFT code, with starts or steps proposed by the learned potential PET-MAD, 6 runs (263 atoms): 689 to 1,638 s each on 16 vCPUs (AMD EPYC, Intel Xeon).", "r²SCAN+rVV10 relaxations in our DFT code, where the defect's forms at the wall's places differed, from each other's (263 atoms): 5,310 s on 16 vCPUs (AMD EPYC).", "a search by the learned potential PET-MAD for forms of the defect with one anion moved far, and r²SCAN+rVV10 relaxations in our DFT code of any low ones, 6 runs: 340 to 438 s each on 16 vCPUs (AMD EPYC, Intel Xeon).", "r²SCAN+rVV10 single points in our DFT code, with a search for lower electronic states, 2 runs (263 to 264 atoms): 2,008 to 2,126 s each on 16 vCPUs (AMD EPYC, Intel Xeon).", "r²SCAN relaxation of the unit cell in our DFT code, with starts or steps proposed by the learned potential PET-MAD, and its Berry phases (12 atoms): 61 s on 8 vCPUs (AMD EPYC).", "r²SCAN single points in our DFT code, with a search for lower electronic states, 2 runs (263 to 264 atoms): 1,398 to 1,973 s each on 16 vCPUs (AMD EPYC).", "PBEsol relaxation of the unit cell in our DFT code, with starts or steps proposed by the learned potential PET-MAD, and its Berry phases (12 atoms): 63 s on 8 vCPUs (AMD EPYC).", "PBEsol single points in our DFT code, with a search for lower electronic states, 2 runs (263 to 264 atoms): 509 to 585 s each on 16 vCPUs (AMD EPYC, Intel Xeon).", "LDA relaxation of the unit cell in our DFT code, with starts or steps proposed by the learned potential PET-MAD, and its Berry phases (12 atoms): 55 s on 8 vCPUs (AMD EPYC).", "LDA single points in our DFT code, with a search for lower electronic states, 2 runs (263 to 264 atoms): 405 to 508 s each on 16 vCPUs (AMD EPYC).", "HSE06 relaxation of the unit cell in our DFT code, with starts or steps proposed by the learned potential PET-MAD (12 atoms): 63 s on 8 vCPUs (AMD EPYC).", "HSE06 single points in our DFT code, with a search for lower electronic states (264 atoms): 263 s on one H100.", "HSE06 single points in our DFT code, with a search for lower electronic states (263 atoms): 18,688 s on 32 vCPUs (Intel Xeon)."]}